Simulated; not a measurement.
{"formula": "Hf4IrCu", "space_group": "P4/mmm", "property": "Mössbauer parameters", "of": {"nucleus": "193Ir"}, "method": {"name": "r²SCAN", "program": "dft", "known_error": "These runs use's own PAW data, which differ from the ground state's."}, "notes": ["Spin–orbit coupling is left out, which can move the gradients at and beside Hf and Ir. In our tests it moved some heavy elements' by next to nothing, and Bi's in Bi₂Se₃ by over half."], "values": {"sites": {"Ir": {"isomer_shift_mm_per_s": 1.33, "quadrupole_splitting_mm_per_s": -1.51, "Vzz_1e21_V_per_m2": -9.8, "asymmetry": 0, "Vzz_axis": "along c"}}}, "structure": {"cell": {"a": 3.211, "c": 10.89}, "sites": [["Hf", "2g", 0, 0, 0.3427], ["Hf", "2h", 0.5, 0.5, 0.1541], ["Ir", "1a", 0, 0, 0], ["Cu", "1d", 0.5, 0.5, 0.5]], "relaxed_in": "r²SCAN", "starting_structure": "a calculated one from the Alexandria database"}, "ground_state": {"method": "r²SCAN", "program": "dft", "energy_above_hull_meV_per_atom": 58, "magnetic_order": "none"}, "notes_on_the_results": {"notes": ["The parameters are for atoms at rest. Velocities are for the γ ray of 73 keV. The splitting has the sign of eQVzz, for the ground level's tabulated quadrupole moment Q of +751 mb (Stone, IAEA, INDC(NDS)-0833, 2021).", "By Löwdin's projections in the DFT code, Ir's d orbitals hold 8.00 electrons, and dxy + dx²−y² − (dxz + dyz)/2 − dz² is +0.10, with z along the axis of Vzz. These counts move charge from anions to cations, so they compare only between sites with like neighbours, and to about 0.03 electron. A positive imbalance makes Vzz more positive, but uneven p orbitals, which aren't counted, often outweigh it.", "The isomer shift is against Ir metal, from the density at the nucleus by a straight line that is fitted to the measured shifts of 7 sites. So few sites make the known error itself unsure, and five of them are complex ions, which we calculated in salts of our own choice."]}, "run_times": {"this_property": ["r²SCAN single point with electric field gradients (6 atoms, 3,380 k-points): 73 s on 4 vCPUs (Intel Xeon).", "r²SCAN single point with electric field gradients on a coarser k-mesh as a check (6 atoms, 1,568 k-points): 60 s on 4 vCPUs (Intel Xeon).", "r²SCAN single point (6 atoms, 726 k-points): 41 s on 4 vCPUs (Intel Xeon).", "Together these used 12 vCPU-minutes."]}}